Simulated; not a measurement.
{"formula": "CaY2MgO", "space_group": "P4/mmm", "property": "orbital make-up of the electronic states", "method": {"name": "r²SCAN, with Löwdin's projections of the states", "program": "our DFT code", "known_error": "In our tests on 61 crystals, our DFT code and VASP agreed within 0.05 eV on a centre and 1 point on a share nine times in ten, but another choice of orbitals often changes a share by 10 to 60% of itself, and typically moves a centre by 0.1 eV, or by 0.3 for an early metal's d and 0.7 for a metal's p."}, "notes": ["Our DFT code projects the states on free atoms' orbitals, made orthogonal by Löwdin's method, and our own script averages over energy, so counts and shares are approximate.", "A shell's centre is the mean energy of the middle 80% of its filled states, over all its element's atoms, and its marks are the means around their 10% and 90% points. Its count includes its share of the bonds, so a formally empty shell has one too.", "What a shell has below the lowest energy that is counted, as in the 2s bands of N, O and F, is left out, so its count can be short.", "Energies are from the Fermi level, and states are counted down to −12 eV. A shell may have gaps between its marks, so its centre is a mean and needn't be a level. Weight in a distant band can pull a mark far out, and the centre too.", "Densities of states are of both spins, and are converged to about 5%, except beside narrow peaks and in dips. Those at the Fermi level are averaged over about 0.1 eV, so beside a steep edge they take in its tail.", "The rest of the states lies in shells that aren't named, such as most elements' outer s, or in no orbital, as between the atoms. Most metals' empty p shells aren't projected on, so their neighbours' counts and shares take in part of that weight.", "The empty d shell of Ca is projected on for the shares, and not for the counts.", "The d shells of Ca and Y are wide enough to take in part of the neighbours' states, so their weight in the filled states and at the Fermi level can be too high."], "values": {"filled_shells": {"Y 4d": {"electrons_per_atom": 2.2, "centre_eV": -1.33, "lower_mark_eV": -5.3, "upper_mark_eV": -0.1}, "O 2p": {"electrons_per_atom": 5.0, "centre_eV": -5.75, "lower_mark_eV": -6.4, "upper_mark_eV": -5.1}}, "states_at_the_fermi_level_per_eV_per_atom": 0.79, "mean_states_per_eV_per_atom_in_ranges_from_the_fermi_level": {"−1.5 to 0 eV": 0.68, "−0.3 to 0 eV": 1.03, "0 to 0.3 eV": 0.48, "0 to 1.5 eV": 0.63}, "shares_at_the_fermi_level_percent": {"Y 4d": 68, "Ca 3d": 19, "the rest": 13}, "states_at_the_fermi_level_per_eV_per_atom_of_its_element": {"Ca 3d": 0.75, "Y 4d": 1.33, "O 2p": 0.015}}, "structure": {"cell": {"a": 4.842, "c": 4.949}, "sites": [["Ca", "1a", 0, 0, 0], ["Y", "2e", 0, 0.5, 0.5], ["Mg", "1c", 0.5, 0.5, 0], ["O", "1b", 0, 0, 0.5]], "relaxed_in": "r²SCAN", "starting_structure": "a calculated one from the Alexandria database"}, "ground_state": {"method": "r²SCAN", "program": "our DFT code", "energy_above_hull_meV_per_atom": 87, "magnetic_order": "none"}, "notes_on_the_results": {"notes": ["Within 1.5 eV of the Fermi level the density of states, per eV and atom and averaged over about 0.1 eV, is highest (1.12) at −0.25 eV. It stays above half of that from −0.58 to +0.08 eV. Within 1.5 eV of the Fermi level it is lowest (0.37) at +0.25 eV."]}, "run_times": {"this_property": ["Our DFT code, r²SCAN single point with density of states, 2 runs (5 atoms, 448 k-points, 2,548-point k-mesh for the density of states): 14 to 21 s each on 4 vCPUs (AMD EPYC).", "Of these, the runs added for the analysis of the shells (methods run: r²SCAN) used 56 vCPU-seconds.", "Of these, the runs added for the analysis of the Fermi level (methods run: r²SCAN) used 84 vCPU-seconds.", "A calculation may also rest on runs that weren't added for it."]}}